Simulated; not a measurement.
{"series": "Loss of NH2 from Si(NH2)ₙCl₄₋ₙ as a radical, in the gas", "what_changes": "the number of NH2 ligands, n", "about": "These values are gathered from the members' own records, and the series may have further members that aren't given here. A pair of members is compared in the methods that have both. The methods disagree on it if two put it in opposite orders, each by more than any stated margin, and it's otherwise too close to tell if one is within that margin. Signs are counted likewise. A percentage is null where the mean size is within the margin. Agreement between methods doesn't show that they're right.", "quantities": [{"quantity": "the reaction's enthalpy at 298 K, in kJ/mol", "methods_and_checks": ["Single points, in Gaussian bases, on PBE0-D3(BJ) structures, with shared vibrational and spin–orbit terms. CCSD(T) is in a triple-zeta basis, with MP2's correction to quadruple zeta. A member may never have been made. The check that follows covers only the members that are marked as within it. On 36 measured main-group bond enthalpies (nearly all to H, halogens or alkyls, and none of them to Ga or In), ωB97M-V is off by a mean of 10 kJ/mol (3.1%), and passes the marks that were set beforehand."], "members": [{"member": "SiCl3(NH2)", "ωB97M-V": 464.3, "PBE0-D3(BJ)": 439.2, "r²SCAN-D4": 427.8, "ωB97M(2)": 465.3, "CCSD(T)": 457.7}, {"member": "SiCl2(NH2)2", "ωB97M-V": 473.1, "PBE0-D3(BJ)": 447.6, "r²SCAN-D4": 436.0, "ωB97M(2)": 473.7, "CCSD(T)": 466.3}, {"member": "SiCl(NH2)3", "ωB97M-V": 474.7, "PBE0-D3(BJ)": 447.3, "r²SCAN-D4": 436.4, "ωB97M(2)": 474.1, "CCSD(T)": 466.8}, {"member": "Si(NH2)4", "ωB97M-V": 482.8, "PBE0-D3(BJ)": 455.4, "r²SCAN-D4": 445.2, "ωB97M(2)": 482.9, "CCSD(T)": 476.3}], "agreement": {"margin": 4.0, "all methods": {"on_each_member's_sign": {"agree": 4, "disagree": 0}, "on_each_pair's_order": {"agree": 5, "disagree": 0, "too_close_to_tell": 1}}, "PBE0-D3(BJ) against ωB97M-V": {"on_each_member's_sign": {"agree": 4, "disagree": 0}, "on_each_pair's_order": {"agree": 5, "disagree": 0, "too_close_to_tell": 1}, "mean_difference": -26.4, "mean_absolute_difference_as_percent_of_the_mean_size": 5.6, "mean_absolute_difference_in_changes_between_members_as_percent_of_their_mean_size": 15.4}, "r²SCAN-D4 against ωB97M-V": {"on_each_member's_sign": {"agree": 4, "disagree": 0}, "on_each_pair's_order": {"agree": 5, "disagree": 0, "too_close_to_tell": 1}, "mean_difference": -37.4, "mean_absolute_difference_as_percent_of_the_mean_size": 7.9, "mean_absolute_difference_in_changes_between_members_as_percent_of_their_mean_size": 10.3}, "ωB97M(2) against ωB97M-V": {"on_each_member's_sign": {"agree": 4, "disagree": 0}, "on_each_pair's_order": {"agree": 5, "disagree": 0, "too_close_to_tell": 1}, "mean_difference": 0.275, "mean_absolute_difference_as_percent_of_the_mean_size": 0.1, "mean_absolute_difference_in_changes_between_members_as_percent_of_their_mean_size": 9.3}, "CCSD(T) against ωB97M-V": {"on_each_member's_sign": {"agree": 4, "disagree": 0}, "on_each_pair's_order": {"agree": 5, "disagree": 0, "too_close_to_tell": 1}, "mean_difference": -6.95, "mean_absolute_difference_as_percent_of_the_mean_size": 1.5, "mean_absolute_difference_in_changes_between_members_as_percent_of_their_mean_size": 7.7}}}, {"quantity": "the length of the bond that breaks, in Å", "methods_and_checks": ["Relaxed in PBE0-D3(BJ), in the DFT code. On 33 measured gas-phase bond lengths, PBE0-D3(BJ) is off by a mean of 0.009 Å (0.5%), and passes the marks that were set beforehand."], "members": [{"member": "SiCl3(NH2)", "PBE0-D3(BJ)": 1.683}, {"member": "SiCl2(NH2)2", "PBE0-D3(BJ)": 1.689}, {"member": "SiCl(NH2)3", "PBE0-D3(BJ)": 1.705}, {"member": "Si(NH2)4", "PBE0-D3(BJ)": 1.718}]}]}